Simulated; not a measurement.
{"formula": "SrMg3SiN4", "space_group": "I4_1/a", "property": "the band gap in the modified Becke–Johnson potential, a semilocal stand-in for a hybrid", "method": {"name": "the mBJ potential, starting from the crystal as relaxed in r²SCAN", "program": "VASP 6.6.1", "run_in": "mBJ", "in_general": "Tran and Blaha's potential (2009) is made for gaps. It is self-consistent on the ground state's structure and magnetic order, without spin–orbit coupling. In our tests against measured gaps, it erred by 0.2 eV without bias for 29 common s–p semiconductors, where r²SCAN was 0.55 too low. mBJ averaged 0.7 too low for wide-gap insulators, 0.4 for empty d shells and 1.3 for copper(I). Open d shells can be far off. VASP gives the potential and its levels, and our own scripts find the band edges.", "caveats": ["The authors of mBJ fitted its two parameters to the measured band gaps of 23 solids, and this crystal may have been among them."]}, "structure": {"origin_choice": 2, "cell": {"a": 11.519, "c": 13.543}, "sites": [["Sr", "16f", 0.2393, 0.0113, 0.3248], ["Mg", "16f", 0.0032, 0.3898, 0.8204], ["Mg", "16f", 0.0213, 0.4104, 0.5604], ["Mg", "16f", 0.0264, 0.4044, 0.0621], ["Si", "16f", 0.0358, 0.427, 0.3064], ["N", "16f", 0.0436, 0.096, 0.4171], ["N", "16f", 0.0531, 0.0767, 0.2001], ["N", "16f", 0.0804, 0.0749, 0.6856], ["N", "16f", 0.0934, 0.086, 0.9485]], "relaxed_in": "r²SCAN", "starting_structure": "a measured one from the Crystallography Open Database"}, "values": {"band_gap_in_mBJ_in_eV": 3.9, "excess_of_the_least_direct_gap_over_the_band_gap_in_mBJ_in_eV": 0.31}, "notes_on_the_results": {"notes": ["Band gap in mBJ, by VASP, on the structure that r²SCAN gave: 3.90 eV, indirect, from a point near k = (0.08, 0, 0.92) to Γ. The least direct gap is 4.21 eV, at a point near k = (0, 0, 0.17). Here k is in the reciprocal axes of the conventional cell.", "The potential's strength c, which follows from the cell's mean of |∇ρ|/ρ, is 1.31. Becke and Johnson's own potential has c = 1.", "Band gap in r²SCAN itself, by our DFT code in the ground state: 3.16 eV, indirect, from a point near k = (0, 0, 0.83) to Γ."]}, "run_times": {"this_calculation": ["VASP, mBJ ground state and band-edge search (72 atoms, 16 k-points): 2.7 h on 16 vCPUs (AMD EPYC)."]}}